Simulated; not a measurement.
{"formula": "V6O13", "space_group": "C2/m", "property": "magnetic order and moments", "units": {"net spin moment": "μB per formula unit", "spin moment of V": "μB", "spin moment of O": "μB"}, "notes": ["An atom's calculated moment is the spin within a sphere whose radius is about 0.4 of its shortest bond. That isn't what is measured: in an ionic crystal it leaves out part of the ion's spin, a tenth in one test. So no difference from a measured moment is worked out.", "The measured volume is a single paper's, mostly at room temperature, and other papers' can differ from it by 1 or 2%.", "A ground state's magnetic order is among collinear orders.", "A ground state's net spin moment is of the spins alone.", "A ground state's spin moment of V is of the spin within an atomic sphere.", "A ground state's spin moment of O is of the spin within an atomic sphere.", "A hybrid's magnetic order is among a few collinear orders from r²SCAN's search.", "The starting structure is a measured one from the Crystallography Open Database, with 19 atoms in the primitive cell.", "The ground states with a U are in r²SCAN+U (U = 1 eV on V) and PBE+U (U = 2.4 eV on V).", "Each ground state has the lowest of a few collinear magnetic orders, which needn't be the real crystal's.", "A method without structure_from relaxed the crystal itself. Its time sums all of its runs on this crystal, with any search of magnetic orders. A method with structure_from starts from that ground state, whose runs its time leaves out, and so does one with relaxed_again_from, which then relaxes the crystal by its own method. Runs on elements and free atoms, which many crystals share, are mostly left out too. Machines differ, so like runs' times can differ severalfold. K-points are counted before symmetry."], "notes_on_several_methods": [{"methods": ["LDA", "AM05", "BLYP", "PBE", "PBEsol", "revPBE", "RPBE", "BEEF-vdW", "optB86b-vdW", "optB88-vdW", "PBE+D3", "rev-vdW-DF2", "revPBE+D3", "rVV10", "vdW-DF-cx", "vdW-DF2", "vdW-DF3-opt2", "LAK", "MS2", "r²SCAN", "r²SCAN+D3", "r²SCAN+D4", "r²SCAN+rVV10", "SCAN"], "note": "The ground state's runs didn't search the filling of the open d or f shell, so a state of lower energy, perhaps with a gap, may have been missed."}], "calculated": {"the local density approximation": [{"method": "LDA", "program": "our DFT code", "qualified_as": {"magnetic order": "undecided", "net spin moment": "in its own antiferromagnetic order"}, "values": {"magnetic order": "antiferromagnetic", "net spin moment": 0.0, "spin moment of V": 0.18, "spin moment of O": 0.01}, "volume_above_measured_percent": -6.0, "vCPU_hours": 1.7, "longest_run": "Our DFT code, LDA relaxation (19 atoms, 540 k-points, spin-polarised, 5 steps): 73 s on 16 vCPUs (AMD EPYC)"}], "GGAs": [{"method": "AM05", "program": "VASP 6.6.1", "qualified_as": {"magnetic order": "undecided", "net spin moment": "in its own antiferromagnetic order"}, "values": {"magnetic order": "antiferromagnetic", "net spin moment": 0.0, "spin moment of V": 0.57, "spin moment of O": 0.09}, "volume_above_measured_percent": -2.4}, {"method": "BLYP", "program": "our DFT code", "qualified_as": {"magnetic order": "undecided"}, "values": {"magnetic order": "ferromagnetic", "net spin moment": 4.0, "spin moment of V": 0.77, "spin moment of O": 0.11}, "volume_above_measured_percent": 4.6, "vCPU_hours": 4.2, "longest_run": "Our DFT code, BLYP single point (19 atoms, 96 k-points, spin-polarised, light settings): 1.8 min on 16 vCPUs (AMD EPYC)"}, {"method": "PBE", "program": "our DFT code", "qualified_as": {"magnetic order": "undecided"}, "values": {"magnetic order": "ferromagnetic", "net spin moment": 4.0, "spin moment of V": 0.74, "spin moment of O": 0.11}, "volume_above_measured_percent": 1.3, "vCPU_hours": 20, "longest_run": "Our DFT code, PBE relaxation (76 atoms, 54 k-points, spin-polarised, 16 steps): 50 min on 16 vCPUs (AMD EPYC)"}, {"method": "PBEsol", "program": "our DFT code", "qualified_as": {"magnetic order": "undecided", "net spin moment": "in its own antiferromagnetic order"}, "values": {"magnetic order": "antiferromagnetic", "net spin moment": 0.0, "spin moment of V": 0.59, "spin moment of O": 0.09}, "volume_above_measured_percent": -2.6, "vCPU_hours": 5.2, "longest_run": "Our DFT code, PBEsol single point (19 atoms, 108 k-points, spin-polarised, light settings): 5.3 min on 4 vCPUs (AMD EPYC)"}, {"method": "revPBE", "program": "our DFT code", "qualified_as": {"magnetic order": "undecided"}, "values": {"magnetic order": "ferromagnetic", "net spin moment": 4.0, "spin moment of V": 0.79, "spin moment of O": 0.13}, "volume_above_measured_percent": 3.7, "vCPU_hours": 5.6, "longest_run": "Our DFT code, revPBE single point (19 atoms, 96 k-points, spin-polarised, light settings): 2.7 min on 4 vCPUs (AMD EPYC)"}, {"method": "RPBE", "program": "our DFT code", "qualified_as": {"magnetic order": "undecided"}, "caution": "Some of these results are doubtful; see the notes after them.", "values": {"magnetic order": "ferromagnetic", "net spin moment": 4.0, "spin moment of V": 0.81, "spin moment of O": 0.13}, "volume_above_measured_percent": 23.5, "vCPU_hours": 10, "longest_run": "Our DFT code, RPBE single point (19 atoms, 80 k-points, spin-polarised, light settings): 6.0 min on 4 vCPUs (Intel Xeon)", "notes_on_the_results": {"notes": ["Its relaxation moved far from the starting structure, so its bonding may differ from the real crystal's."]}}], "GGAs with dispersion forces": [{"method": "BEEF-vdW", "program": "VASP 6.6.1", "qualified_as": {"magnetic order": "undecided"}, "values": {"magnetic order": "ferrimagnetic", "net spin moment": 2.21, "spin moment of V": 0.8, "spin moment of O": 0.14}, "volume_above_measured_percent": 2.8}, {"method": "optB86b-vdW", "program": "VASP 6.6.1", "qualified_as": {"magnetic order": "undecided", "net spin moment": "in its own antiferromagnetic order"}, "values": {"magnetic order": "antiferromagnetic", "net spin moment": 0.0, "spin moment of V": 0.7, "spin moment of O": 0.11}, "volume_above_measured_percent": -0.8}, {"method": "optB88-vdW", "program": "VASP 6.6.1", "qualified_as": {"magnetic order": "undecided"}, "values": {"magnetic order": "ferromagnetic", "net spin moment": 3.98, "spin moment of V": 0.72, "spin moment of O": 0.11}, "volume_above_measured_percent": 0.2}, {"method": "PBE+D3", "program": "our DFT code", "qualified_as": {"magnetic order": "undecided"}, "values": {"magnetic order": "ferromagnetic", "net spin moment": 3.98, "spin moment of V": 0.72, "spin moment of O": 0.11}, "volume_above_measured_percent": -0.5, "vCPU_hours": 6.0, "longest_run": "Our DFT code, PBE+D3 single point (76 atoms, 160 k-points, spin-polarised): 2.6 min on 16 vCPUs (AMD EPYC)"}, {"method": "rev-vdW-DF2", "program": "VASP 6.6.1", "qualified_as": {"magnetic order": "undecided", "net spin moment": "in its own antiferromagnetic order"}, "values": {"magnetic order": "antiferromagnetic", "net spin moment": 0.0, "spin moment of V": 0.7, "spin moment of O": 0.11}, "volume_above_measured_percent": -0.6}, {"method": "revPBE+D3", "program": "our DFT code", "qualified_as": {"magnetic order": "undecided"}, "values": {"magnetic order": "ferromagnetic", "net spin moment": 4.0, "spin moment of V": 0.73, "spin moment of O": 0.12}, "volume_above_measured_percent": -0.2, "vCPU_hours": 20, "longest_run": "Our DFT code, revPBE+D3 relaxation (76 atoms, 54 k-points, spin-polarised, 15 steps): 52 min on 16 vCPUs (AMD EPYC)"}, {"method": "rVV10", "program": "VASP 6.6.1", "qualified_as": {"magnetic order": "undecided"}, "values": {"magnetic order": "ferromagnetic", "net spin moment": 3.99, "spin moment of V": 0.72, "spin moment of O": 0.1}, "volume_above_measured_percent": 2.2}, {"method": "vdW-DF-cx", "program": "VASP 6.6.1", "qualified_as": {"magnetic order": "undecided"}, "values": {"magnetic order": "ferromagnetic", "net spin moment": 3.89, "spin moment of V": 0.69, "spin moment of O": 0.11}, "volume_above_measured_percent": -1.7}, {"method": "vdW-DF2", "program": "VASP 6.6.1", "qualified_as": {"magnetic order": "undecided"}, "values": {"magnetic order": "ferromagnetic", "net spin moment": 4.0, "spin moment of V": 0.77, "spin moment of O": 0.11}, "volume_above_measured_percent": 6.4}, {"method": "vdW-DF3-opt2", "program": "VASP 6.6.1", "qualified_as": {"magnetic order": "undecided", "net spin moment": "in its own antiferromagnetic order"}, "values": {"magnetic order": "antiferromagnetic", "net spin moment": 0.0, "spin moment of V": 0.62, "spin moment of O": 0.1}, "volume_above_measured_percent": -1.2}], "meta-GGAs": [{"method": "LAK", "program": "VASP 6.6.1", "qualified_as": {"magnetic order": "undecided"}, "values": {"magnetic order": "ferromagnetic", "net spin moment": 4.0, "spin moment of V": 0.8, "spin moment of O": 0.16}, "volume_above_measured_percent": 1.4}, {"method": "MS2", "program": "VASP 6.6.1", "qualified_as": {"magnetic order": "undecided"}, "notes": ["In our tests on magnetic metals, MS2's runs in VASP on one structure settled in states up to 0.17 eV per atom apart."], "values": {"magnetic order": "ferromagnetic", "net spin moment": 4.0, "spin moment of V": 0.75, "spin moment of O": 0.14}, "volume_above_measured_percent": -0.8}, {"method": "r²SCAN", "program": "our DFT code", "qualified_as": {"magnetic order": "undecided"}, "values": {"magnetic order": "ferromagnetic", "net spin moment": 4.0, "spin moment of V": 0.75, "spin moment of O": 0.14}, "volume_above_measured_percent": -1.2, "vCPU_hours": 3.1, "H100_GPU_hours": 0.0054, "longest_run": "Our DFT code, r²SCAN single point (19 atoms, 96 k-points, spin-polarised, light settings): 2.6 min on 4 vCPUs (Intel Xeon Platinum 8375C)"}, {"method": "r²SCAN", "program": "VASP 6.6.1", "qualified_as": {"magnetic order": "undecided"}, "values": {"magnetic order": "ferromagnetic", "net spin moment": 4.0, "spin moment of V": 0.76, "spin moment of O": 0.14}, "volume_above_measured_percent": -1.2}, {"method": "r²SCAN+D3", "program": "our DFT code", "qualified_as": {"magnetic order": "undecided"}, "values": {"magnetic order": "ferromagnetic", "net spin moment": 4.0, "spin moment of V": 0.74, "spin moment of O": 0.14}, "volume_above_measured_percent": -1.9, "vCPU_hours": 3.8, "longest_run": "Our DFT code, r²SCAN+D3 single point (38 atoms, 48 k-points, spin-polarised, light settings): 55 s on 16 vCPUs (Intel Xeon)"}, {"method": "r²SCAN+D4", "program": "our DFT code", "qualified_as": {"magnetic order": "undecided"}, "values": {"magnetic order": "ferromagnetic", "net spin moment": 4.0, "spin moment of V": 0.74, "spin moment of O": 0.14}, "volume_above_measured_percent": -1.8, "vCPU_hours": 4.9, "longest_run": "Our DFT code, r²SCAN+D4 relaxation (19 atoms, 200 k-points, spin-polarised, 6 steps): 2.2 min on 16 vCPUs (Intel Xeon)"}, {"method": "r²SCAN+rVV10", "program": "our DFT code", "qualified_as": {"magnetic order": "undecided"}, "values": {"magnetic order": "ferromagnetic", "net spin moment": 4.0, "spin moment of V": 0.74, "spin moment of O": 0.14}, "volume_above_measured_percent": -1.9, "vCPU_hours": 3.4, "H100_GPU_hours": 0.0067, "longest_run": "Our DFT code, r²SCAN+rVV10 single point (19 atoms, 432 k-points, spin-polarised): 6.6 min on 4 vCPUs (AMD EPYC 7R32)"}, {"method": "SCAN", "program": "VASP 6.6.1", "qualified_as": {"magnetic order": "undecided"}, "values": {"magnetic order": "ferromagnetic", "net spin moment": 4.0, "spin moment of V": 0.75, "spin moment of O": 0.14}, "volume_above_measured_percent": -1.6}], "functionals with a Hubbard U": [{"method": "PBE+U", "program": "our DFT code", "qualified_as": {"magnetic order": "undecided"}, "values": {"magnetic order": "ferromagnetic", "net spin moment": 4.0, "spin moment of V": 0.82, "spin moment of O": 0.19}, "volume_above_measured_percent": 2.9, "vCPU_hours": 9.9, "longest_run": "Our DFT code, PBE+U single point (76 atoms, 24 k-points, spin-polarised, light settings): 8.5 min on 16 vCPUs (AMD EPYC)"}, {"method": "r²SCAN+U", "program": "our DFT code", "qualified_as": {"magnetic order": "undecided"}, "values": {"magnetic order": "ferromagnetic", "net spin moment": 4.0, "spin moment of V": 0.8, "spin moment of O": 0.18}, "volume_above_measured_percent": -0.4, "vCPU_hours": 6.6, "H100_GPU_hours": 0.0013, "longest_run": "Our DFT code, r²SCAN+U relaxation (38 atoms, 60 k-points, spin-polarised, 10 steps): 4.5 min on 16 vCPUs (AMD EPYC)"}], "hybrid functionals": [{"method": "B3LYP", "program": "our DFT code", "qualified_as": {"magnetic order": "undecided"}, "values": {"magnetic order": "ferromagnetic", "net spin moment": 4.0, "spin moment of V": 0.81, "spin moment of O": 0.2}, "volume_above_measured_percent": 1.7, "vCPU_hours": 50, "H100_GPU_hours": 0.017, "longest_run": "Our DFT code, B3LYP relaxation (38 atoms, 24 k-points, spin-polarised, 9 steps): 40 min on 32 vCPUs (AMD EPYC)"}, {"method": "HSE06", "program": "our DFT code", "qualified_as": {"magnetic order": "undecided"}, "values": {"magnetic order": "ferromagnetic", "net spin moment": 4.0, "spin moment of V": 0.82, "spin moment of O": 0.23}, "volume_above_measured_percent": -1.1, "vCPU_hours": 42, "H100_GPU_hours": 0.017, "longest_run": "Our DFT code, HSE06 relaxation (38 atoms, 24 k-points, spin-polarised, 9 steps): 40 min on 32 vCPUs (AMD EPYC)"}, {"method": "HSE06+D3", "program": "our DFT code", "qualified_as": {"magnetic order": "undecided"}, "values": {"magnetic order": "ferromagnetic", "net spin moment": 4.0, "spin moment of V": 0.8, "spin moment of O": 0.22}, "volume_above_measured_percent": -2.9, "vCPU_hours": 47, "H100_GPU_hours": 0.0046, "longest_run": "Our DFT code, HSE06+D3 relaxation (38 atoms, 24 k-points, spin-polarised, 10 steps): 34 min on 32 vCPUs (AMD EPYC)"}, {"method": "HSEsol", "program": "our DFT code", "qualified_as": {"magnetic order": "undecided"}, "values": {"magnetic order": "ferromagnetic", "net spin moment": 4.0, "spin moment of V": 0.79, "spin moment of O": 0.21}, "volume_above_measured_percent": -3.6, "vCPU_hours": 42, "H100_GPU_hours": 0.017, "longest_run": "Our DFT code, HSEsol relaxation (19 atoms, 48 k-points, spin-polarised, 8 steps): 33 min on 16 vCPUs (Intel Xeon)"}, {"method": "r²SCANh", "program": "our DFT code", "qualified_as": {"magnetic order": "undecided"}, "values": {"magnetic order": "ferromagnetic", "net spin moment": 4.0, "spin moment of V": 0.79, "spin moment of O": 0.2}, "volume_above_measured_percent": -1.5, "vCPU_hours": 48, "H100_GPU_hours": 0.017, "longest_run": "Our DFT code, r²SCANh relaxation (19 atoms, 48 k-points, spin-polarised, 9 steps): 34 min on 16 vCPUs (AMD EPYC)"}]}, "without_a_value": [{"methods": ["revTPSS in VASP"], "why": "It gave no result. The electrons did not reach self-consistency."}, {"methods": ["OFR2 in VASP"], "why": "Our set-up doesn't run it."}]}